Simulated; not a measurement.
{"series": "dissociative adsorption, as the strain changes (reaction: PH₃(g) → PH₂* + H*; crystal: Si₀.₂₅Ge₀.₇₅; face: (001)-2×1; cover of the other sites: none; at the two atoms of one dimer (bare Si and bare Si))", "what_changes": "the strain", "about": "These values are gathered from the members' own records, and the series may have further members that aren't given here. A pair of members is compared in the methods that have both. The methods disagree on it if two put it in opposite orders, each by more than any stated margin, and it's otherwise too close to tell if one is within that margin. Signs are counted likewise. A percentage is null where the mean size is within the margin. Agreement between methods doesn't show that they're right.", "quantities": [{"quantity": "the barrier from the lowest earlier minimum on the surface to the saddle, in eV", "methods_and_checks": ["Plane-wave PAW DFT on slabs in the DFT code, with no zero-point terms. A learned potential proposed the structures, r²SCAN+rVV10 converged them, and any other method is a single point on those. This sort of step missed our check against measurements. Against 3 measured activation energies of hydrides' and HCl's sticking on Si(001) and Ge(001), with zero-point terms added and the lowest of our mechanisms for each, r²SCAN+rVV10 was off by 0.33 eV on average (98% of their mean size), and too low in each. On the same structures the error was 0.26 eV (77%) in HSE06-D3(BJ), 0.21 eV (62%) in rev-vdW-DF2, 0.19 eV (57%) in RPBE. An apparent activation energy of sticking is only a rough measure of the saddle's energy from the gas. RPBE has no dispersion term, so can put a state that dispersion binds, as it does a large adsorbed molecule, far too high. The methods' agreement is therefore also counted without it."], "members": [{"member": "that of growth on Si", "r²SCAN+rVV10": 0.72, "HSE06-D3(BJ)": 0.81, "rev-vdW-DF2": 0.71, "RPBE": 0.68}, {"member": "none", "note": "Its own record lists a doubt.", "r²SCAN+rVV10": 0.79, "HSE06-D3(BJ)": 0.84, "rev-vdW-DF2": 0.76, "RPBE": 0.72}], "agreement": {"margin": 0.03, "all methods but RPBE": {"on_each_member's_sign": {"agree": 2, "disagree": 0}, "on_each_pair's_order": {"agree": 0, "disagree": 0, "too_close_to_tell": 1}}, "all methods": {"on_each_member's_sign": {"agree": 2, "disagree": 0}, "on_each_pair's_order": {"agree": 0, "disagree": 0, "too_close_to_tell": 1}}, "HSE06-D3(BJ) against r²SCAN+rVV10": {"on_each_member's_sign": {"agree": 2, "disagree": 0}, "on_each_pair's_order": {"agree": 0, "disagree": 0, "too_close_to_tell": 1}, "mean_difference": 0.07, "mean_absolute_difference_as_percent_of_the_mean_size": 9.3, "mean_absolute_difference_in_changes_between_members_as_percent_of_their_mean_size": 57.1}, "rev-vdW-DF2 against r²SCAN+rVV10": {"on_each_member's_sign": {"agree": 2, "disagree": 0}, "on_each_pair's_order": {"agree": 1, "disagree": 0}, "mean_difference": -0.02, "mean_absolute_difference_as_percent_of_the_mean_size": 2.6, "mean_absolute_difference_in_changes_between_members_as_percent_of_their_mean_size": 28.6}, "RPBE against r²SCAN+rVV10": {"on_each_member's_sign": {"agree": 2, "disagree": 0}, "on_each_pair's_order": {"agree": 1, "disagree": 0}, "mean_difference": -0.055, "mean_absolute_difference_as_percent_of_the_mean_size": 7.3, "mean_absolute_difference_in_changes_between_members_as_percent_of_their_mean_size": 42.9}}}, {"quantity": "the largest rise on the whole way from the reactants to the products, any desorption included, in eV", "methods_and_checks": ["Plane-wave PAW DFT on slabs in the DFT code, with no zero-point terms. A learned potential proposed the structures, r²SCAN+rVV10 converged them, and any other method is a single point on those. This sort of step missed our check against measurements. Against 3 measured activation energies of hydrides' and HCl's sticking on Si(001) and Ge(001), with zero-point terms added and the lowest of our mechanisms for each, r²SCAN+rVV10 was off by 0.33 eV on average (98% of their mean size), and too low in each. On the same structures the error was 0.26 eV (77%) in HSE06-D3(BJ), 0.21 eV (62%) in rev-vdW-DF2, 0.19 eV (57%) in RPBE. An apparent activation energy of sticking is only a rough measure of the saddle's energy from the gas. RPBE has no dispersion term, so can put a state that dispersion binds, as it does a large adsorbed molecule, far too high. The methods' agreement is therefore also counted without it."], "members": [{"member": "that of growth on Si", "r²SCAN+rVV10": 0.72, "HSE06-D3(BJ)": 0.81, "rev-vdW-DF2": 0.71, "RPBE": 0.68}, {"member": "none", "note": "Its own record lists a doubt.", "r²SCAN+rVV10": 0.79, "HSE06-D3(BJ)": 0.84, "rev-vdW-DF2": 0.76, "RPBE": 0.72}], "agreement": {"margin": 0.03, "all methods but RPBE": {"on_each_member's_sign": {"agree": 2, "disagree": 0}, "on_each_pair's_order": {"agree": 0, "disagree": 0, "too_close_to_tell": 1}}, "all methods": {"on_each_member's_sign": {"agree": 2, "disagree": 0}, "on_each_pair's_order": {"agree": 0, "disagree": 0, "too_close_to_tell": 1}}, "HSE06-D3(BJ) against r²SCAN+rVV10": {"on_each_member's_sign": {"agree": 2, "disagree": 0}, "on_each_pair's_order": {"agree": 0, "disagree": 0, "too_close_to_tell": 1}, "mean_difference": 0.07, "mean_absolute_difference_as_percent_of_the_mean_size": 9.3, "mean_absolute_difference_in_changes_between_members_as_percent_of_their_mean_size": 57.1}, "rev-vdW-DF2 against r²SCAN+rVV10": {"on_each_member's_sign": {"agree": 2, "disagree": 0}, "on_each_pair's_order": {"agree": 1, "disagree": 0}, "mean_difference": -0.02, "mean_absolute_difference_as_percent_of_the_mean_size": 2.6, "mean_absolute_difference_in_changes_between_members_as_percent_of_their_mean_size": 28.6}, "RPBE against r²SCAN+rVV10": {"on_each_member's_sign": {"agree": 2, "disagree": 0}, "on_each_pair's_order": {"agree": 1, "disagree": 0}, "mean_difference": -0.055, "mean_absolute_difference_as_percent_of_the_mean_size": 7.3, "mean_absolute_difference_in_changes_between_members_as_percent_of_their_mean_size": 42.9}}}, {"quantity": "the saddle's energy from the gas, in eV", "methods_and_checks": ["Plane-wave PAW DFT on slabs in the DFT code, with no zero-point terms. A learned potential proposed the structures, r²SCAN+rVV10 converged them, and any other method is a single point on those. This sort of step missed our check against measurements. Against 3 measured activation energies of hydrides' and HCl's sticking on Si(001) and Ge(001), with zero-point terms added and the lowest of our mechanisms for each, r²SCAN+rVV10 was off by 0.33 eV on average (98% of their mean size), and too low in each. On the same structures the error was 0.26 eV (77%) in HSE06-D3(BJ), 0.21 eV (62%) in rev-vdW-DF2, 0.19 eV (57%) in RPBE. An apparent activation energy of sticking is only a rough measure of the saddle's energy from the gas. RPBE has no dispersion term, so can put a state that dispersion binds, as it does a large adsorbed molecule, far too high. The methods' agreement is therefore also counted without it."], "members": [{"member": "that of growth on Si", "r²SCAN+rVV10": -0.5, "HSE06-D3(BJ)": -0.53, "rev-vdW-DF2": -0.3, "RPBE": 0.1}, {"member": "none", "note": "Its own record lists a doubt.", "r²SCAN+rVV10": -0.53, "HSE06-D3(BJ)": -0.56, "rev-vdW-DF2": -0.35, "RPBE": 0.03}], "agreement": {"margin": 0.03, "all methods but RPBE": {"on_each_member's_sign": {"agree": 2, "disagree": 0}, "on_each_pair's_order": {"agree": 0, "disagree": 0, "too_close_to_tell": 1}}, "all methods": {"on_each_member's_sign": {"agree": 0, "disagree": 1, "too_close_to_tell": 1}, "on_each_pair's_order": {"agree": 0, "disagree": 0, "too_close_to_tell": 1}}, "HSE06-D3(BJ) against r²SCAN+rVV10": {"on_each_member's_sign": {"agree": 2, "disagree": 0}, "on_each_pair's_order": {"agree": 0, "disagree": 0, "too_close_to_tell": 1}, "mean_difference": -0.03, "mean_absolute_difference_as_percent_of_the_mean_size": 5.8, "mean_absolute_difference_in_changes_between_members_as_percent_of_their_mean_size": 0.0}, "rev-vdW-DF2 against r²SCAN+rVV10": {"on_each_member's_sign": {"agree": 2, "disagree": 0}, "on_each_pair's_order": {"agree": 0, "disagree": 0, "too_close_to_tell": 1}, "mean_difference": 0.19, "mean_absolute_difference_as_percent_of_the_mean_size": 36.9, "mean_absolute_difference_in_changes_between_members_as_percent_of_their_mean_size": 66.7}, "RPBE against r²SCAN+rVV10": {"on_each_member's_sign": {"agree": 0, "disagree": 1, "too_close_to_tell": 1}, "on_each_pair's_order": {"agree": 0, "disagree": 0, "too_close_to_tell": 1}, "mean_difference": 0.58, "mean_absolute_difference_as_percent_of_the_mean_size": 112.6, "mean_absolute_difference_in_changes_between_members_as_percent_of_their_mean_size": 133.3}}}, {"quantity": "the adsorption energy, in eV", "methods_and_checks": ["Plane-wave PAW DFT on slabs in the DFT code, with no zero-point terms. A learned potential proposed the structures, r²SCAN+rVV10 converged them, and any other method is a single point on those. This sort of step missed our check against measurements. Against 3 measured activation energies of hydrides' and HCl's sticking on Si(001) and Ge(001), with zero-point terms added and the lowest of our mechanisms for each, r²SCAN+rVV10 was off by 0.33 eV on average (98% of their mean size), and too low in each. On the same structures the error was 0.26 eV (77%) in HSE06-D3(BJ), 0.21 eV (62%) in rev-vdW-DF2, 0.19 eV (57%) in RPBE. An apparent activation energy of sticking is only a rough measure of the saddle's energy from the gas. RPBE has no dispersion term, so can put a state that dispersion binds, as it does a large adsorbed molecule, far too high. The methods' agreement is therefore also counted without it."], "members": [{"member": "that of growth on Si", "r²SCAN+rVV10": -1.22, "HSE06-D3(BJ)": -1.34, "rev-vdW-DF2": -1.01, "RPBE": -0.58}, {"member": "none", "note": "Its own record lists a doubt.", "r²SCAN+rVV10": -1.32, "HSE06-D3(BJ)": -1.4, "rev-vdW-DF2": -1.11, "RPBE": -0.69}], "agreement": {"margin": 0.03, "all methods but RPBE": {"on_each_member's_sign": {"agree": 2, "disagree": 0}, "on_each_pair's_order": {"agree": 1, "disagree": 0}}, "all methods": {"on_each_member's_sign": {"agree": 2, "disagree": 0}, "on_each_pair's_order": {"agree": 1, "disagree": 0}}, "HSE06-D3(BJ) against r²SCAN+rVV10": {"on_each_member's_sign": {"agree": 2, "disagree": 0}, "on_each_pair's_order": {"agree": 1, "disagree": 0}, "mean_difference": -0.1, "mean_absolute_difference_as_percent_of_the_mean_size": 7.9, "mean_absolute_difference_in_changes_between_members_as_percent_of_their_mean_size": 40.0}, "rev-vdW-DF2 against r²SCAN+rVV10": {"on_each_member's_sign": {"agree": 2, "disagree": 0}, "on_each_pair's_order": {"agree": 1, "disagree": 0}, "mean_difference": 0.21, "mean_absolute_difference_as_percent_of_the_mean_size": 16.5, "mean_absolute_difference_in_changes_between_members_as_percent_of_their_mean_size": 0.0}, "RPBE against r²SCAN+rVV10": {"on_each_member's_sign": {"agree": 2, "disagree": 0}, "on_each_pair's_order": {"agree": 1, "disagree": 0}, "mean_difference": 0.635, "mean_absolute_difference_as_percent_of_the_mean_size": 50.0, "mean_absolute_difference_in_changes_between_members_as_percent_of_their_mean_size": 10.0}}}, {"quantity": "the reaction energy, in eV", "methods_and_checks": ["Plane-wave PAW DFT on slabs in the DFT code, with no zero-point terms. A learned potential proposed the structures, r²SCAN+rVV10 converged them, and any other method is a single point on those. This sort of step missed our check against measurements. Against 3 measured activation energies of hydrides' and HCl's sticking on Si(001) and Ge(001), with zero-point terms added and the lowest of our mechanisms for each, r²SCAN+rVV10 was off by 0.33 eV on average (98% of their mean size), and too low in each. On the same structures the error was 0.26 eV (77%) in HSE06-D3(BJ), 0.21 eV (62%) in rev-vdW-DF2, 0.19 eV (57%) in RPBE. An apparent activation energy of sticking is only a rough measure of the saddle's energy from the gas. RPBE has no dispersion term, so can put a state that dispersion binds, as it does a large adsorbed molecule, far too high. The methods' agreement is therefore also counted without it."], "members": [{"member": "that of growth on Si", "r²SCAN+rVV10": -2.3, "HSE06-D3(BJ)": -2.34, "rev-vdW-DF2": -1.99, "RPBE": -1.6}, {"member": "none", "note": "Its own record lists a doubt.", "r²SCAN+rVV10": -2.33, "HSE06-D3(BJ)": -2.34, "rev-vdW-DF2": -2.02, "RPBE": -1.67}], "agreement": {"margin": 0.03, "all methods but RPBE": {"on_each_member's_sign": {"agree": 2, "disagree": 0}, "on_each_pair's_order": {"agree": 0, "disagree": 0, "too_close_to_tell": 1}}, "all methods": {"on_each_member's_sign": {"agree": 2, "disagree": 0}, "on_each_pair's_order": {"agree": 0, "disagree": 0, "too_close_to_tell": 1}}, "HSE06-D3(BJ) against r²SCAN+rVV10": {"on_each_member's_sign": {"agree": 2, "disagree": 0}, "on_each_pair's_order": {"agree": 0, "disagree": 0, "too_close_to_tell": 1}, "mean_difference": -0.025, "mean_absolute_difference_as_percent_of_the_mean_size": 1.1, "mean_absolute_difference_in_changes_between_members_as_percent_of_their_mean_size": 100.0}, "rev-vdW-DF2 against r²SCAN+rVV10": {"on_each_member's_sign": {"agree": 2, "disagree": 0}, "on_each_pair's_order": {"agree": 0, "disagree": 0, "too_close_to_tell": 1}, "mean_difference": 0.31, "mean_absolute_difference_as_percent_of_the_mean_size": 13.4, "mean_absolute_difference_in_changes_between_members_as_percent_of_their_mean_size": 0.0}, "RPBE against r²SCAN+rVV10": {"on_each_member's_sign": {"agree": 2, "disagree": 0}, "on_each_pair's_order": {"agree": 0, "disagree": 0, "too_close_to_tell": 1}, "mean_difference": 0.68, "mean_absolute_difference_as_percent_of_the_mean_size": 29.4, "mean_absolute_difference_in_changes_between_members_as_percent_of_their_mean_size": 133.3}}}]}